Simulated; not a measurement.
{"title": "On fluorinated α-Al₂O₃(0001), with 10.2 F per nm², one Al atom takes 1 OiPr in exchange for the surface's halide", "sort": "ligand exchange", "process": "A model of a step in thermal atomic layer etching. Materials and reagents are varied systematically, so this pair needn't be a known or workable etch.", "surface": "fluorinated α-Al₂O₃(0001), with 10.2 F per nm². The reacting atom is one of the top Al atoms, chosen for its bonds to F. As prepared it has 2 O and 2 F as neighbours, of which 1 F is terminal. But the starting surface here is a rebuilt form that a search found, 0.97 eV below the prepared one in r²SCAN+rVV10, in which the Al atom has moved 5.5 Å and has 3 F and 3 O as neighbours.", "notation": "Each energy is that of its equation's right side less the left, so it's negative where energy is released. What isn't in square brackets is a gas. OiPr is isopropoxide.", "series": [{"series": "On fluorides and fluorinated surfaces, a metal atom takes 1 OiPr in exchange for the surface's halide", "what_changes": "the surface", "here": "fluorinated α-Al₂O₃(0001), with 10.2 F per nm²"}, {"series": "On fluorinated α-Al₂O₃(0001), with 10.2 F per nm², one Al atom takes 1 of an anionic ligand in exchange for the surface's halide", "what_changes": "the ligand", "here": "OiPr"}, {"series": "On fluorinated α-Al₂O₃(0001), with 10.2 F per nm², one Al atom takes one OiPr after another", "what_changes": "their number", "here": 1}], "method": {"slab": "The slab was cut from the bulk crystal, with 4 Al–O₃–Al layers, of which the lowest is held. Some of the top layer's O were each exchanged for two F, at places that were sought with the learned potential PET-MAD and ranked in r²SCAN+rVV10. Its back has the same ending, which is held too. For this record DFT relaxed all but the 42 held atoms of the slab's 154 (Al₅₆O₇₀F₂₈), in a periodic cell of 12.58 by 12.58 Å at 120° (1.37 nm²) that is 30 Å high.", "dft": "Plane-wave PAW DFT in our DFT code, with a cutoff of 570 eV (around which the plane waves fade out), the Γ point alone, Gaussian smearing of 0.02 eV and a dipole correction. Each gas is one molecule in a box, at the same cutoff. Structures were converged on r²SCAN+rVV10's own forces, to 0.03 eV/Å unless a doubt says otherwise, by our optimiser, in which a learned potential only chooses the next point. Each energy is then a single point with a search for lower electronic states, magnetic ones included. The values in HSE06-D3(BJ), rev-vdW-DF2, RPBE and ωB97M-V are such single points on r²SCAN+rVV10's structures, and not those methods' own minima or saddles. RPBE has no dispersion term, so can put a state that dispersion binds, as it does a large adsorbed molecule, far too high.", "search": "Each changed surface was searched with the potential PET-MAD-S 1.6, learned from r²SCAN without spin, with D3(BJ) added, in 432 to 672 relaxations from random starts, short hot dynamics, ligands placed anew and hops of anions. Only forms in which every ligand is whole and bonded to the reacting atom, and no other metal atom has moved by over 1.6 Å, were counted. Those counts include a deeper search, from new starts and with more moves of anions, for the starting surface, the surface with 1 OiPr on its Al atom and 1 F fewer and the surface without its Al atom and 3 F. The prepared surface stays the start unless DFT puts another form over 0.1 eV lower. A further search began from a form of the state before that DFT had relaxed. The vacancy was also searched without the limit on moves, which found nothing over 0.1 eV below the given form. More starts were then made from these states' forms and their relatives' (with other ligands, or more or fewer, on this slab or a like one), and most were first relaxed and ranked with a second learned potential. Such a start led DFT to the given form of [the starting surface], [the surface with 1 OiPr on its Al atom and 1 F fewer] and [the surface without its Al atom and 3 F]. This record's counts and times leave out that ranking, and the starts that weren't kept. Molecules' shapes and spins were searched with the learned potential OrbMol-v2. DFT relaxed the lowest one or few of each, and its own lowest is given. A lower form may exist."}, "known_errors": ["This sort missed our check against the temperatures at which chlorosilanes and TiCl₄ begin to etch fluoride powders, which tests only an order. Over 17 cases, the energy of an atom's whole removal from one flat face in r²SCAN+rVV10 put 28 of 38 like pairs (74%) in the measured order, where the mark was 75% and chance gives 50%. Those cases rest on seven slabs, and no other ligand or sort of surface was tested.", "A search with twice the effort and another seed led DFT to a form of one of the changed surfaces over 0.1 eV lower in 11 of 46 repeated cases (by up to 1.33 eV). Those repeats were made without any deeper search. On halides, slabs with 1.5 to 2.1 times the atoms changed 12 cases' energies by 0.076 eV on average (2.1% of their mean size), and by at most 0.22. VASP, on the same structures and where it found the same total moments, changed 26 cases' energies by 0.035 eV on average (1.3% of their mean size), and by at most 0.18. A finer k-mesh changed 24 cases' energies by 0.007 eV on average (0.2% of their mean size), and by at most 0.08.", "With two or more ligands on the atom, one search alone can miss a far lower form. ", "Molecules and crystals passed our check of the changes between like cases, against measured or tabulated enthalpies, which include the vibrations that these energies lack. r²SCAN+rVV10's mean errors, with their shares of the enthalpies' mean size, were 0.17 eV (5%) for 19 sublimations of halides, 0.10 eV (9%) for 13 gaseous dimers and adducts, 0.31 eV (33%) for 9 gas reactions that each exchange two to four F for Cl (half of it from InF₃ alone) and 0.33 eV (35%) for 4 reactions that form gaseous acetylacetonates. In the first two groups its values mostly lie above the enthalpies. On r²SCAN+rVV10's structures the four shares were 4, 8, 50 and 52% in HSE06-D3(BJ); 11, 10, 39 and 46% in rev-vdW-DF2; 43, 42, 41 and 53% in RPBE; 4, 5, 35 and 24% in ωB97M-V.", "Energies are electronic ones, extrapolated to no smearing, with no zero-point, thermal or entropy terms and no spin–orbit coupling. They hold for this slab and coverage, and the slab's size wasn't varied for this case.", "These are differences between minima. No barrier was calculated, nor any decomposition of the ligands, and each gas is the one written molecule, though some would condense or form larger ones."], "values": [{"quantity": "energy to take up the last ligand from its acid", "definition": "[the starting surface] + iPrOH → [the surface with 1 OiPr on its Al atom and 1 F fewer] + HF", "eV": {"r²SCAN+rVV10": -0.63, "HSE06-D3(BJ)": -0.74, "rev-vdW-DF2": -0.61, "RPBE": -0.06, "ωB97M-V": -0.71}, "agreement": "The 4 methods with dispersion agree on the sign, and span 0.13 eV, or 21% of r²SCAN+rVV10's value. RPBE, without dispersion, has the same sign as r²SCAN+rVV10."}, {"quantity": "energy for the atom to leave with its ligands", "definition": "[the surface with 1 OiPr on its Al atom and 1 F fewer] → [the surface without its Al atom and 3 F] + AlF₂(OiPr)", "eV": {"r²SCAN+rVV10": 5.56, "HSE06-D3(BJ)": 5.46, "rev-vdW-DF2": 4.94, "RPBE": 3.46, "ωB97M-V": 5.46}, "agreement": "The 4 methods with dispersion agree on the sign, and span 0.62 eV, or 11% of r²SCAN+rVV10's value. RPBE, without dispersion, has the same sign as r²SCAN+rVV10."}, {"quantity": "energy for the atom to leave as its plain halide", "definition": "[the starting surface] → [the surface without its Al atom and 3 F] + AlF₃", "eV": {"r²SCAN+rVV10": 4.46, "HSE06-D3(BJ)": 4.29, "rev-vdW-DF2": 3.89, "RPBE": 2.86, "ωB97M-V": 4.3}, "agreement": "The 4 methods with dispersion agree on the sign, and span 0.57 eV, or 13% of r²SCAN+rVV10's value. RPBE, without dispersion, has the same sign as r²SCAN+rVV10."}, {"quantity": "energy of the whole removal from this site", "definition": "[the starting surface] + iPrOH → [the surface without its Al atom and 3 F] + AlF₂(OiPr) + HF", "eV": {"r²SCAN+rVV10": 4.92, "HSE06-D3(BJ)": 4.72, "rev-vdW-DF2": 4.34, "RPBE": 3.39, "ωB97M-V": 4.75}, "agreement": "The 4 methods with dispersion agree on the sign, and span 0.58 eV, or 12% of r²SCAN+rVV10's value. RPBE, without dispersion, has the same sign as r²SCAN+rVV10."}], "states": {"about": "All of these are r²SCAN+rVV10's, unless a key names another method. An atom's number is its place in the cell, and a bonded neighbour is any atom within about 1.3 times the sum of the covalent radii. A slab's gap and edges are those of the whole thin slab at its k-points, surface states and underside included, so they aren't the material's own. Where a molecule has no bound empty level, its LUMO is a state of its box. The dipole is the whole cell's, and is positive where its positive end is on top. Numbers differ from state to state. Positions are those of the reacting atom, its ligands and their bonded neighbours, or of the atoms around a vacancy, with the vacuum along +z.", "each": [{"state": "the starting surface", "formula": "Al₅₆O₇₀F₂₈", "other_starts_relaxed_by_dft_lie_higher_by_eV": [0.2, 0.27, 0.4, 0.97], "bonded_neighbours_Å": {"Al144": "F136 1.73, F149 1.85, F150 1.91, O127 1.89, O125 1.92, O121 1.93"}, "bonds_that_tie_it_to_the_surface_Å": {"Al144": [1.73, 1.85, 1.89, 1.91, 1.92, 1.93]}, "bader_charges_e": {"Al144": 2.62}, "gap_eV": {"r²SCAN+rVV10": 5.84, "HSE06-D3(BJ)": 6.89}, "band_edges_from_the_vacuum_eV": {"r²SCAN+rVV10": {"highest_filled": -8.89, "lowest_empty": -3.05}, "HSE06-D3(BJ)": {"highest_filled": -9.8, "lowest_empty": -2.9}}, "dipole_e_Å": 0.89, "positions_Å": "O121 10.51 3.51 14.92; O125 9.64 1.13 14.73; O127 12.09 1.51 14.76; F136 9.49 2.67 16.96; Al144 10.77 1.96 16.04; F149 10.54 0.27 16.77; F150 12.40 2.51 16.88"}, {"state": "the surface with 1 OiPr on its Al atom and 1 F fewer", "formula": "Al₅₆C₃H₇O₇₁F₂₇", "other_starts_relaxed_by_dft_lie_higher_by_eV": [0.17, 0.24, 0.35, 0.46, 0.47, 1.83, 1.85, 1.88, 1.91], "bonded_neighbours_Å": {"Al144": "F136 1.74, F149 1.88, O154 1.88, O127 1.90, O125 1.95, O121 1.96"}, "bonds_that_tie_it_to_the_surface_Å": {"Al144": [1.74, 1.88, 1.9, 1.95, 1.96]}, "ligands'_bonds_to_metal_atoms_Å": ["OiPr: O154–Al144 1.88, O154–Al145 1.79"], "rise_from_its_starting_place_Å": 0.03, "bader_charges_e": {"Al144": 2.61, "O154": -1.46, "sum over the ligands": -0.81}, "gap_eV": {"r²SCAN+rVV10": 6.14, "HSE06-D3(BJ)": 7.21}, "band_edges_from_the_vacuum_eV": {"r²SCAN+rVV10": {"highest_filled": -8.05, "lowest_empty": -1.91}, "HSE06-D3(BJ)": {"highest_filled": -8.95, "lowest_empty": -1.74}}, "dipole_e_Å": 1.55, "positions_Å": "O121 10.51 3.51 14.92; O125 9.64 1.13 14.73; O127 12.09 1.52 14.75; F136 9.45 2.63 16.94; Al144 10.80 1.95 16.07; Al145 13.45 2.42 15.47; F149 10.51 0.24 16.78; O154 12.39 2.45 16.92; C155 12.76 3.07 18.21; C156 11.86 4.25 18.49; C157 14.22 3.42 18.11; H158 12.61 2.28 18.96; H159 10.81 3.97 18.52; H160 12.00 5.04 17.75; H161 12.12 4.68 19.46; H162 14.39 4.19 17.34; H163 14.83 2.54 17.89; H164 14.59 3.85 19.04"}, {"state": "iPrOH", "formula": "C₃H₈O", "bonded_neighbours_Å": {"H1": "O2 0.96"}, "bader_charges_e": {"H1": 0.55, "O2": -1.11}}, {"state": "HF", "formula": "HF", "bonded_neighbours_Å": {"H1": "F2 0.92"}, "bader_charges_e": {"H1": 0.72, "F2": -0.72}}, {"state": "the surface without its Al atom and 3 F", "formula": "Al₅₅O₇₀F₂₅", "other_starts_relaxed_by_dft_lie_higher_by_eV": [0.55, 0.56, 0.66, 0.76, 0.76, 0.93], "bonded_neighbours_Å": {"O125": "Al143 1.69, Al119 1.81, Al106 1.92", "O127": "Al144 1.74, Al113 1.78, Al106 1.87", "O121": "Al141 1.74, Al117 1.78, Al106 1.86", "Al141": "F147 1.64, F134 1.88, O133 1.74, O121 1.74", "Al143": "O125 1.69, O120 1.70, O129 1.71", "F148": "Al144 1.64", "Al119": "O133 1.77, O125 1.81, O88 1.90, O101 1.94, O98 2.00, F136 1.81", "F136": "Al119 1.81, Al110 1.83"}, "gap_eV": {"r²SCAN+rVV10": 5.66, "HSE06-D3(BJ)": 6.65}, "dipole_e_Å": 0.97, "positions_Å": "Al119 8.04 1.61 13.92; O121 10.47 3.60 14.77; O125 9.54 1.13 14.81; O127 12.18 1.55 14.78; F136 6.96 0.37 14.67; Al141 8.96 3.99 15.53; Al143 9.84 -0.53 15.00; F148 13.44 2.67 17.14"}, {"state": "AlF₂(OiPr)", "formula": "AlC₃H₇OF₂", "bonded_neighbours_Å": {"Al1": "F3 1.63, F2 1.64, O4 1.66"}, "bader_charges_e": {"Al1": 2.58, "F2": -0.88, "F3": -0.87, "O4": -1.44}, "homo_lumo_gap_eV": {"r²SCAN+rVV10": 5.92, "HSE06-D3(BJ)": 6.7}, "positions_Å": "Al1 8.19 10.87 7.70; F2 8.16 11.87 9.01; F3 7.99 11.55 6.23; O4 8.43 9.23 7.82; C5 8.54 8.27 8.87; C6 7.52 8.54 9.96; C7 8.39 6.89 8.26; H8 9.55 8.36 9.29; H9 7.62 7.81 10.77; H10 6.51 8.46 9.55; H11 7.65 9.54 10.38; H12 7.39 6.78 7.83; H13 8.52 6.12 9.02; H14 9.12 6.74 7.47"}, {"state": "AlF₃", "formula": "AlF₃", "bonded_neighbours_Å": {"Al1": "F4 1.63, F3 1.63, F2 1.63"}, "bader_charges_e": {"Al1": 2.6, "F4": -0.87}}]}, "run_times": ["r²SCAN+rVV10 relaxation in our DFT code, with the learned potential PET-MAD choosing the steps, 30 runs (150 to 164 atoms): 70 to 509 s each on 16 vCPUs (AMD EPYC, AMD EPYC 9755, Intel Xeon, Intel Xeon 6975P-C).", "r²SCAN+rVV10 single point in our DFT code, with a search for lower electronic states, 29 runs (150 to 164 atoms): 54 to 229 s each on 16 vCPUs (AMD EPYC, AMD EPYC 9755, Intel Xeon, Intel Xeon 6975P-C).", "search for low forms with the learned potential PET-MAD and D3(BJ), 9 runs (150 to 164 atoms): 941 to 7,473 s each on 16 vCPUs (AMD EPYC, Intel Xeon).", "search for low forms with the learned potential PET-MAD and D3(BJ), 2 runs (154 atoms): 2,964 to 3,187 s each on 32 vCPUs (AMD EPYC, Intel Xeon).", "rev-vdW-DF2 single point in our DFT code, with a search for lower electronic states, 4 runs (150 to 164 atoms): 95 to 112 s each on 16 vCPUs (AMD EPYC 9755).", "RPBE single point in our DFT code, with a search for lower electronic states, 4 runs (150 to 164 atoms): 62 to 79 s each on 16 vCPUs (AMD EPYC 9755).", "HSE06-D3(BJ) single point in our DFT code, with a search for lower electronic states, 4 runs (150 to 164 atoms): 13 to 21 s each on one H100.", "ωB97M-V single point in our DFT code, with a search for lower electronic states, 4 runs (150 to 164 atoms): 32 to 40 s each on one H100.", "search for a molecule's low forms with the learned potential OrbMol-v2, 4 runs (2 to 14 atoms): 16 to 26 s each on 8 vCPUs (AMD EPYC).", "r²SCAN+rVV10 relaxation of a molecule in our DFT code, with the learned potential OrbMol-v2 choosing the steps, 4 runs (2 to 14 atoms): 12 to 50 s each on 16 vCPUs (AMD EPYC, Intel Xeon).", "r²SCAN+rVV10 single point of a molecule in our DFT code, with a search for lower electronic states, 4 runs (2 to 14 atoms): 29 to 79 s each on 8 vCPUs (AMD EPYC).", "rev-vdW-DF2 single point of a molecule in our DFT code, with a search for lower electronic states, 4 runs (2 to 14 atoms): 18 to 57 s each on 8 vCPUs (AMD EPYC).", "RPBE single point of a molecule in our DFT code, with a search for lower electronic states, 4 runs (2 to 14 atoms): 9 to 33 s each on 8 vCPUs (AMD EPYC).", "HSE06-D3(BJ) single point of a molecule in our DFT code, with a search for lower electronic states, 3 runs (2 to 12 atoms): 19 to 32 s each on 8 vCPUs (AMD EPYC).", "a run of our DFT code that needed more memory (12 atoms): 41 s on 8 vCPUs (AMD EPYC).", "ωB97M-V single point of a molecule in our DFT code, with a search for lower electronic states (12 atoms): 16 s on one H200.", "ωB97M-V single point of a molecule in our DFT code, with a search for lower electronic states, 2 runs (2 to 4 atoms): 63 to 66 s each on 8 vCPUs (AMD EPYC).", "HSE06-D3(BJ) single point of a molecule in our DFT code, with a search for lower electronic states (14 atoms): 53 s on 16 vCPUs (AMD EPYC).", "ωB97M-V single point of a molecule in our DFT code, with a search for lower electronic states (14 atoms): 109 s on 16 vCPUs (AMD EPYC)."]}